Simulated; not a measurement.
{"formula": "CsPu(SO4)2", "space_group": "R-3", "property": "magnetic ground state among collinear orders", "method": {"name": "r²SCAN+U (U = 1 eV on Pu)", "program": "dft", "known_error": "Our tests don't give its error for the magnetic order of a compound of Np or Pu, and it can choose the wrong order, or give one to a crystal that really has none."}, "notes": ["The moments are spins alone, and a site's is that within a sphere whose radius is about 0.4 of its atom's shortest bond.", "The values with spin–orbit coupling rest on a further run, with no atom moved and the spins started along c. All the others leave it out. A small change in an actinide's spin doesn't show that the coupling matters little.", "The moments on plutonium are the spins alone, without the orbital moment, which opposes the spin and is usually as large or larger. The real moments on plutonium, and their order, may be quite different, or they may vanish. With five 5f electrons plutonium's real moment is about 1 μB at most, and with six it is zero, so a larger spin here doesn't mean a larger real moment.", "With spin–orbit coupling a gap in r²SCAN+U is usually too narrow, so it needn't be nearer the real one than the gap without."], "caution": "Some of these results are doubtful; see the notes after them.", "values": {"magnetic_order": "ferromagnetic", "kind_of_order_is_decided_in_this_method": false, "net_moment_μB_per_formula_unit": 5.0, "magnetisation_T": 0.28, "site_moments_μB": {"Pu": 4.46}, "with_spin_orbit": {"sizes_of_spin_moments_μB": {"Pu": 4.31}, "net_spin_moment_μB_per_formula_unit": 4.86}, "without_it_on_the_same_k_points": {"sizes_of_spin_moments_μB": {"Pu": 4.46}, "net_spin_moment_μB_per_formula_unit": 5.0}, "list_of_orders": [{"order": "parallel spins", "energy_meV_per_magnetic_atom": 0}, {"order": "spins opposed in all of the Pu–Pu pairs at 5.19 Å, none at 5.21 Å and none at 9.24 Å", "energy_meV_per_magnetic_atom": 0.0}, {"order": "spins opposed in none of the Pu–Pu pairs at 5.19 Å, none at 5.21 Å and all at 9.24 Å", "energy_meV_per_magnetic_atom": 0.0}, {"order": "spins opposed in all of the Pu–Pu pairs at 5.19 Å, none at 5.21 Å and all at 9.24 Å", "energy_meV_per_magnetic_atom": 0.1}]}, "structure": {"cell": {"a": 5.239, "c": 26.259}, "sites": [["Cs", "3a", 0, 0, 0], ["Pu", "3b", 0, 0, 0.5], ["S", "6c", 0, 0, 0.2409], ["O", "6c", 0, 0, 0.2961], ["O", "18f", 0.0127, 0.2725, 0.2208]], "relaxed_in": "r²SCAN+U (U = 1 eV on Pu)", "starting_structure": "a calculated one from the Alexandria database"}, "ground_state": {"method": "r²SCAN+U", "program": "dft", "energy_above_hull_meV_per_atom": 0}, "notes_on_the_results": {"notes": ["By their coarse meshes of k-points, the list's energies can be several meV off.", "The lowest orders that were compared lie within 1 meV per magnetic atom of each other, so in this method the crystal would order only below about 10 K, if at all, unless other pairs of spins couple more strongly.", "The magnetic order is undecided, since the lowest states are too close to rank with confidence. One of them has opposed spins and no net moment, and the values are for another.", "This is the lowest state found from eight collinear starts. The list's distances and energies, per Pu, are from rougher runs with fewer k-points, on the structure relaxed from parallel spins. With the full k-points, and relaxed only where that promised a gain, the best other state lies 0.1 meV per Pu higher. The gap depends on the order: in r²SCAN+U and on the same k-points, another state, with opposed spins and no net moment, has a gap that is 0.06 eV wider. The list leaves out further states, from +0.2 up.", "An order of the f orbitals strains the crystal by up to 1.6% and shifts atoms by up to 0.09 Å, which is averaged out in the structure that is given. Before that averaging, Pu has 6 O (2 at 2.36, 2 at 2.37 and 2 at 2.39 Å).", "The electrons with a U may settle in several states, and this is the lowest that a search found in this cell. The orbitals with a U have less symmetry than the starting structure, and the atoms were free to follow. An order of f orbitals can distort a crystal far more here than it really does. A run that starts from free atoms' orbitals, with high parallel spins, ends instead in a metal. That lies 49 meV per atom above the lowest state that a search of the orbitals finds, with both on a starting guess that a learned potential had relaxed and DFT hadn't."]}}